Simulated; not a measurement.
{"formula": "Rh5GaSn2", "space_group": "Pbam", "property": "orbital make-up of the electronic states", "method": {"name": "r²SCAN, with Löwdin's projections of the states", "program": "our DFT code", "known_error": "In our tests on 61 crystals, our DFT code and VASP agreed within 0.05 eV on a centre and 1 point on a share nine times in ten, but another choice of orbitals often changes a share by 10 to 60% of itself, and typically moves a centre by 0.1 eV, or by 0.3 for an early metal's d and 0.7 for a metal's p."}, "notes": ["Our DFT code projects the states on free atoms' orbitals, made orthogonal by Löwdin's method, and our own script averages over energy, so counts and shares are approximate.", "A shell's centre is the mean energy of the middle 80% of its filled states, over all its element's atoms, and its marks are the means around their 10% and 90% points. Its count includes its share of the bonds, so a formally empty shell has one too.", "Energies are from the Fermi level, and states are counted down to −12 eV, or −17 for Ga 4s, Ga 4p, Sn 5s and Sn 5p. A shell may have gaps between its marks, so its centre is a mean and needn't be a level. Weight in a distant band can pull a mark far out, and the centre too.", "Densities of states are of both spins, and are converged to about 5%, except beside narrow peaks and in dips. Those at the Fermi level are averaged over about 0.1 eV, so beside a steep edge they take in its tail.", "The rest of the states lies in shells that aren't named, such as most elements' outer s, or in no orbital, as between the atoms. Most metals' empty p shells aren't projected on, so their neighbours' counts and shares take in part of that weight.", "These states are calculated without spin–orbit coupling, which would split Sn 5p."], "values": {"filled_shells": {"Rh 4d": {"electrons_per_atom": 8.4, "centre_eV": -2.53, "lower_mark_eV": -4.8, "upper_mark_eV": -0.8}, "Ga 4s": {"electrons_per_atom": 1.1, "centre_eV": -7.31, "lower_mark_eV": -9.2, "upper_mark_eV": -3.3}, "Ga 4p": {"electrons_per_atom": 2.1, "centre_eV": -3.82, "lower_mark_eV": -7.6, "upper_mark_eV": -1.0}, "Sn 5s": {"electrons_per_atom": 1.2, "centre_eV": -8.65, "lower_mark_eV": -10.2, "upper_mark_eV": -4.1}, "Sn 5p": {"electrons_per_atom": 2.4, "centre_eV": -4.43, "lower_mark_eV": -7.0, "upper_mark_eV": -2.0}}, "states_at_the_fermi_level_per_eV_per_atom": 0.69, "mean_states_per_eV_per_atom_in_ranges_from_the_fermi_level": {"−1.5 to 0 eV": 1.06, "−0.3 to 0 eV": 0.56, "0 to 0.3 eV": 0.71, "0 to 1.5 eV": 0.44}, "shares_at_the_fermi_level_percent": {"Rh 4d": 89, "Sn 5p": 3, "Ga 4p": 3, "Sn 5s": 1, "the rest": 3}, "states_at_the_fermi_level_per_eV_per_atom_of_its_element": {"Rh 4d": 0.98, "Ga 4s": 0.017, "Ga 4p": 0.17, "Sn 5s": 0.035, "Sn 5p": 0.084}}, "structure": {"cell": {"a": 5.475, "b": 10.527, "c": 4.218}, "sites": [["Rh", "2a", 0, 0, 0], ["Rh", "4g", 0.1213, 0.2683, 0], ["Rh", "4h", 0.1673, 0.6039, 0.5], ["Ga", "2c", 0, 0.5, 0], ["Sn", "4h", 0.1465, 0.8581, 0.5]], "relaxed_in": "r²SCAN", "starting_structure": "a calculated one from the Alexandria database"}, "ground_state": {"method": "r²SCAN", "program": "our DFT code", "energy_above_hull_meV_per_atom": 6, "magnetic_order": "none"}, "notes_on_the_results": {"notes": ["Within 1.5 eV of the Fermi level the density of states, per eV and atom and averaged over about 0.1 eV, is highest (1.82) at −1.45 eV. Within 1.5 eV of the Fermi level it is lowest (0.21) at +0.60 eV."]}, "run_times": {"this_property": ["Our DFT code, r²SCAN single point with density of states (16 atoms, 252 k-points, 1,344-point k-mesh for the density of states): 62 s on 16 vCPUs (AMD EPYC)."]}}